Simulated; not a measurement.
{"material": "amorphous SiO₂/largely crystalline HfO₂ with an oxide layer of 50% Ba and 50% Po", "family": "dipole layers between amorphous silica and largely crystalline hafnia", "design": {"dopant": "Ba", "codopant": "Po", "share": 50}, "added_cations_1e14_per_cm2": {"Ba": 3.63, "Po": 3.63}, "method": "Learned potentials made this structure. NEP89 quenched the two films, and PET-MAD relaxed them, and then, with every mass set to 25 u, melted the middle of the stack at 5000 K, held it at 3200 K for 4.5 ps, cooled it to 1400 K in 9 ps and then to 100 K, and relaxed it. r²SCAN at 500 eV (PAW, Γ point, dipole correction) then relaxed it for up to 12 steps, towards 0.12 eV/Å. Atoms tagged 0 stayed where the potentials put them, and those tagged 2 moved as one body. The undoped stacks' and crystalline oxides' values were calculated beforehand in the DFT code, with the same PAW files. A threshold shift is the vacuum step of a blank, which is the same stack with a layer of HfO₂, less this stack's.", "check_against_measurements": "This method missed its check: for six elements, differences between mean shifts were 0.32 V off, where 0.25 was allowed and predicting no change gives 0.44. That supports a large change's direction, and not its size. The other quantities are unchecked. No measured shift was compared for Ba. No measured shift was compared for Po.", "limits": "There is no silicon channel, gate metal or fixed charge, and the layer was put at the interface by hand. The potentials have no explicit long-range electrostatics. PET-MAD's energies favour large dipoles more than r²SCAN's do, so it probably exaggerates differences between layers. The slab's free faces can set its gap. The melt's height is fixed by an assumed volume for each oxide, which the added thickness mostly repeats.", "note": "This is one small glass. Its step scatters from glass to glass by 0.6 to 1.2 V, depending on the layer, so only the mean of many is a prediction. A state's shares are as the DFT code divides it among the atoms, and another division would give other shares.", "zero_of_the_shifts": "The blank only adds HfO₂ to HfO₂, which should shift nothing, yet its vacuum step lies 0.26 ± 0.05 V from that of the stack with no layer, for an unknown cause. So the zero of these shifts is unsure by about that much, and those from the blank were mostly more negative than the measured ones.", "threshold_shift_of_all_cells_V": {"mean": -1.152, "standard_error": 0.073, "cells": 127, "mean_from_the_stack_with_no_layer": -0.888}, "r2SCAN": {"vacuum_step_hafnia_less_silica_eV": -0.495, "slab_gap_eV": 2.633, "highest_filled_state_shares": {"O": 0.89, "Si": 0.0, "Hf": 0.04, "Po": 0.06, "Ba": 0.0}, "lowest_empty_state_shares": {"O": 0.46, "Si": 0.04, "Hf": 0.0, "Po": 0.47, "Ba": 0.03}, "threshold_shift_V": -0.966, "largest_force_left_eV_per_angstrom": 0.676, "dopants": {"Ba": {"effective_coordination_number": 5.73, "oxygen_bond_angstrom": 2.759, "share_of_its_oxygens_on_Si": 0.5, "share_of_its_oxygens_on_Hf": 0.5}, "Po": {"effective_coordination_number": 3.63, "oxygen_bond_angstrom": 2.087, "share_of_its_oxygens_on_Si": 0.5, "share_of_its_oxygens_on_Hf": 0.31}}, "Si_O_Si_bridges": 40, "oxygens_on_one_Si": 16, "O_O_bonds": 0}, "structure_from_the_learned_potentials": {"cell_angstrom": [10.5, 10.5, 30.0], "elements": "O Si O O O O O O O O O O O Si Si Si O O Si Si O O O O Si Si O Si Si O Si O Si O O O O Si O Si Si O O O Si O O O O O Si O O O O O O O Si O Si O Si O O Si Si Si Si O O O Hf O O Hf Hf O O O O O O O O O O O O Hf O O O Hf O Hf O O O O O O Hf O Hf O O Hf Hf Hf O O Hf O O O Hf Hf O O O O Hf O Hf Hf O Hf O Hf O Hf O O Hf Hf O O O Hf O O O Hf O Po Ba Ba O O Po O O O Ba O Po O Po O O O Ba O", "tags": "01100111000100001100110111110001100100111000001010010110000111100011001111121122222111212221111211212221112211212222112211212122112221122211121211111111111111111111", "positions_angstrom": [[9.02, 7.674, 6.201], [4.356, 5.357, 15.911], [3.604, 7.338, 10.757], [6.569, 7.898, 8.81], [5.704, 0.952, 7.852], [2.443, 9.418, 12.756], [8.704, 6.015, 13.692], [2.829, 1.794, 9.595], [7.184, 9.766, 6.263], [5.627, 4.313, 5.634], [6.888, 3.154, 7.519], [1.237, 3.006, 11.277], [9.786, 10.264, 6.16], [10.114, 6.482, 6.539], [3.222, 9.884, 6.481], [6.782, 3.162, 5.891], [0.385, 4.906, 12.705], [0.504, 7.202, 14.083], [4.653, 4.762, 6.9], [9.652, 3.538, 6.175], [5.652, 5.581, 10.403], [1.062, 7.734, 11.027], [3.261, 10.345, 8.033], [5.825, 2.836, 9.892], [5.394, 2.946, 17.346], [2.257, 6.935, 10.093], [1.795, 10.073, 10.367], [10.288, 5.748, 14.031], [9.175, 4.836, 8.797], [6.327, 1.685, 5.4], [5.993, 0.391, 6.328], [2.842, 4.732, 15.912], [3.625, 0.074, 12.895], [0.166, 2.249, 6.034], [3.303, 5.57, 6.476], [1.761, 6.732, 17.561], [5.41, 5.811, 7.866], [2.508, 6.942, 6.893], [4.921, 10.034, 12.048], [5.396, 4.062, 10.899], [7.762, 8.776, 9.517], [2.224, 7.022, 8.485], [3.272, 8.268, 6.4], [9.987, 6.098, 8.131], [8.67, 9.215, 6.691], [1.891, 0.118, 5.859], [8.54, 7.75, 10.519], [4.352, 3.371, 7.737], [7.116, 9.974, 10.432], [10.084, 5.055, 5.728], [0.534, 0.724, 6.563], [9.775, 4.43, 10.268], [1.067, 7.062, 6.181], [3.058, 1.437, 12.187], [6.231, 3.843, 12.271], [8.748, 9.251, 8.313], [8.274, 3.358, 5.319], [9.363, 3.619, 7.758], [5.638, 2.512, 8.325], [3.806, 3.764, 11.202], [6.531, 10.117, 11.959], [5.594, 3.795, 18.69], [0.632, 4.525, 11.143], [4.597, 10.316, 5.76], [0.81, 0.624, 8.192], [6.348, 6.304, 9.066], [2.78, 2.512, 11.028], [1.257, 9.246, 11.616], [2.168, 0.381, 9.082], [7.698, 5.417, 9.061], [4.857, 5.963, 14.547], [1.746, 5.403, 10.431], [0.547, 7.154, 19.322], [10.484, 4.861, 15.365], [7.334, 8.696, 21.038], [2.068, 0.743, 24.248], [1.877, 9.972, 20.61], [0.348, 3.359, 20.93], [3.817, 7.142, 24.68], [3.817, 9.949, 24.621], [7.316, 9.951, 24.628], [7.319, 1.892, 24.679], [3.818, 4.699, 24.626], [7.514, 0.827, 20.793], [4.553, 6.346, 17.178], [5.027, 6.574, 19.892], [9.058, 4.746, 22.672], [7.615, 5.797, 19.526], [9.066, 7.467, 22.865], [9.067, 0.745, 24.251], [5.566, 9.994, 22.667], [5.325, 1.071, 19.344], [2.432, 6.514, 20.055], [5.784, 9.957, 20.477], [0.316, 8.661, 21.003], [2.068, 5.994, 24.253], [9.002, 3.112, 18.991], [5.39, 4.022, 16.085], [9.056, 9.995, 22.666], [2.381, 0.038, 16.689], [7.315, 4.702, 24.634], [5.566, 4.746, 22.671], [5.569, 0.744, 24.252], [7.322, 3.727, 21.054], [5.655, 4.792, 20.427], [3.837, 9.292, 21.0], [3.817, 1.89, 24.678], [0.318, 3.33, 23.153], [0.39, 2.11, 19.187], [2.013, 4.68, 20.623], [2.065, 4.741, 22.67], [0.131, 5.892, 20.807], [3.819, 8.58, 23.15], [2.068, 2.215, 22.861], [5.568, 7.467, 22.867], [2.065, 9.99, 22.665], [1.176, 4.807, 17.113], [9.052, 4.664, 20.347], [0.315, 9.949, 24.618], [0.318, 7.142, 24.678], [10.111, 5.54, 18.303], [0.212, 0.69, 20.706], [0.318, 8.579, 23.148], [8.243, 7.442, 16.631], [7.318, 3.335, 23.155], [9.032, 9.926, 20.432], [7.319, 7.143, 24.681], [3.818, 3.331, 23.152], [1.963, 8.862, 18.913], [7.574, 1.54, 18.894], [0.319, 1.89, 24.677], [9.066, 5.996, 24.256], [5.57, 2.217, 22.866], [1.766, 3.864, 18.825], [3.661, 7.363, 18.655], [5.568, 5.995, 24.256], [9.068, 2.219, 22.864], [0.316, 4.7, 24.624], [4.718, 9.113, 18.533], [3.732, 0.359, 18.212], [3.851, 3.886, 20.998], [2.067, 7.464, 22.863], [9.417, 0.68, 18.634], [7.317, 8.584, 23.152], [6.767, 2.118, 17.105], [2.078, 1.682, 15.563], [8.06, 4.797, 16.476], [0.241, 8.956, 16.297], [7.196, 8.927, 12.876], [10.318, 9.767, 12.136], [6.104, 2.532, 13.85], [7.904, 2.966, 14.422], [0.533, 0.694, 14.721], [2.322, 1.081, 19.399], [3.132, 6.715, 13.114], [4.086, 2.029, 17.121], [8.984, 7.916, 12.536], [9.32, 8.289, 19.009], [7.386, 7.748, 18.405], [0.792, 2.537, 17.015], [7.027, 1.053, 12.583], [7.283, 9.91, 18.813], [9.719, 1.79, 12.914], [3.982, 0.506, 14.374]]}, "structure_after_r2SCAN": {"cell_angstrom": [10.5, 10.5, 30.0], "elements": "O Si O O O O O O O O O O O Si Si Si O O Si Si O O O O Si Si O Si Si O Si O Si O O O O Si O Si Si O O O Si O O O O O Si O O O O O O O Si O Si O Si O O Si Si Si Si O O O Hf O O Hf Hf O O O O O O O O O O O O Hf O O O Hf O Hf O O O O O O Hf O Hf O O Hf Hf Hf O O Hf O O O Hf Hf O O O O Hf O Hf Hf O Hf O Hf O Hf O O Hf Hf O O O Hf O O O Hf O Po Ba Ba O O Po O O O Ba O Po O Po O O O Ba O", "tags": "01100111000100001100110111110001100100111000001010010110000111100011001111121122222111212221111211212221112211212222112211212122112221122211121211111111111111111111", "positions_angstrom": [[9.02, 7.674, 6.201], [4.45, 4.621, 15.776], [3.532, 7.142, 10.887], [6.569, 7.898, 8.81], [5.704, 0.952, 7.852], [2.47, 9.28, 12.63], [8.83, 6.027, 13.527], [2.847, 1.752, 9.652], [7.184, 9.766, 6.263], [5.627, 4.313, 5.634], [6.888, 3.154, 7.519], [1.242, 2.926, 11.311], [9.786, 10.264, 6.16], [10.114, 6.482, 6.539], [3.222, 9.884, 6.481], [6.782, 3.162, 5.891], [0.485, 4.878, 12.674], [0.649, 7.09, 14.144], [4.653, 4.762, 6.9], [9.652, 3.538, 6.175], [5.614, 5.59, 10.366], [1.02, 7.627, 10.967], [3.261, 10.345, 8.033], [5.812, 2.825, 9.876], [5.684, 2.278, 17.371], [2.225, 6.808, 10.097], [1.812, 9.961, 10.29], [10.367, 5.678, 14.019], [9.175, 4.836, 8.797], [6.327, 1.685, 5.4], [5.993, 0.391, 6.328], [2.942, 4.047, 15.874], [3.64, -0.064, 12.836], [0.166, 2.249, 6.034], [3.303, 5.57, 6.476], [1.968, 6.185, 17.524], [5.41, 5.811, 7.866], [2.508, 6.942, 6.893], [4.955, 10.004, 11.969], [5.412, 4.065, 10.864], [7.777, 8.76, 9.533], [2.224, 7.022, 8.485], [3.272, 8.268, 6.4], [9.987, 6.098, 8.131], [8.67, 9.215, 6.691], [1.891, 0.118, 5.859], [8.525, 7.71, 10.553], [4.352, 3.371, 7.737], [7.171, 9.966, 10.44], [10.084, 5.055, 5.728], [0.534, 0.724, 6.563], [9.765, 4.388, 10.263], [1.067, 7.062, 6.181], [3.071, 1.366, 12.257], [6.394, 3.89, 12.117], [8.748, 9.251, 8.313], [8.274, 3.358, 5.319], [9.363, 3.619, 7.758], [5.638, 2.512, 8.325], [3.849, 3.692, 11.262], [6.576, 10.171, 11.967], [6.014, 3.087, 18.73], [0.639, 4.444, 11.125], [4.597, 10.316, 5.76], [0.81, 0.624, 8.192], [6.348, 6.304, 9.066], [2.798, 2.452, 11.1], [1.258, 9.14, 11.536], [2.168, 0.381, 9.082], [7.698, 5.417, 9.061], [4.915, 4.71, 14.198], [1.721, 5.263, 10.292], [0.861, 6.632, 19.329], [10.55, 4.698, 15.305], [7.667, 8.155, 20.988], [2.428, 0.188, 24.209], [2.22, 9.452, 20.578], [0.708, 2.823, 20.89], [4.177, 6.586, 24.641], [4.177, 9.393, 24.582], [7.676, 9.395, 24.59], [7.679, 1.337, 24.64], [4.178, 4.144, 24.587], [7.836, 0.297, 20.761], [4.617, 5.96, 16.658], [5.33, 5.869, 19.461], [9.418, 4.19, 22.633], [7.911, 5.27, 19.646], [9.427, 6.912, 22.826], [9.427, 0.19, 24.212], [5.926, 9.438, 22.628], [5.576, 0.454, 19.266], [2.781, 5.996, 19.961], [6.121, 9.472, 20.485], [0.678, 8.125, 20.958], [2.428, 5.438, 24.214], [9.304, 2.563, 19.002], [5.575, 3.474, 16.225], [9.417, 9.439, 22.628], [2.432, -0.408, 16.708], [7.676, 4.146, 24.595], [5.927, 4.19, 22.633], [5.929, 0.189, 24.213], [7.667, 3.132, 21.026], [6.024, 4.221, 20.393], [4.199, 8.773, 20.904], [4.178, 1.334, 24.64], [0.678, 2.775, 23.114], [0.717, 1.594, 19.166], [2.374, 4.167, 20.571], [2.425, 4.186, 22.631], [0.502, 5.357, 20.801], [4.18, 8.024, 23.111], [2.428, 1.66, 22.822], [5.928, 6.911, 22.828], [2.425, 9.435, 22.626], [1.29, 4.3, 17.078], [9.397, 4.12, 20.372], [0.676, 9.394, 24.579], [0.679, 6.586, 24.64], [10.326, 5.006, 18.361], [0.53, 0.154, 20.67], [0.678, 8.023, 23.11], [8.336, 6.897, 16.693], [7.678, 2.78, 23.117], [9.381, 9.388, 20.409], [7.679, 6.588, 24.642], [4.178, 2.775, 23.113], [2.324, 8.365, 18.851], [7.887, 1.001, 18.863], [0.68, 1.335, 24.639], [9.426, 5.44, 24.217], [5.93, 1.662, 22.828], [2.056, 3.379, 18.76], [3.903, 6.792, 18.412], [5.929, 5.439, 24.218], [9.428, 1.663, 22.826], [0.677, 4.144, 24.585], [4.987, 8.488, 18.257], [3.965, -0.269, 18.131], [4.204, 3.363, 20.946], [2.428, 6.909, 22.824], [9.743, 0.129, 18.578], [7.677, 8.029, 23.114], [7.084, 1.524, 17.042], [2.182, 1.202, 15.545], [8.279, 4.247, 16.724], [0.15, 8.687, 16.431], [7.227, 8.952, 12.881], [10.336, 9.695, 12.054], [6.06, 2.817, 13.754], [7.864, 3.125, 14.363], [0.572, 0.384, 14.696], [2.636, 0.563, 19.372], [3.32, 6.699, 13.289], [4.372, 1.397, 17.076], [8.998, 7.938, 12.538], [9.631, 7.76, 18.99], [7.615, 7.227, 18.508], [0.857, 2.148, 16.979], [7.027, 1.092, 12.576], [7.585, 9.382, 18.759], [9.654, 1.703, 13.059], [3.912, 0.138, 14.376]]}, "run_times": ["melt and quench of 2 cells with the learned potential PET-MAD, 64 runs (164 atoms): 2,503 to 6,316 s each on 4 vCPUs (AMD EPYC, Intel Xeon).", "r²SCAN relaxation, 127 runs (164 atoms): 469 to 2,619 s each on 16 vCPUs (AMD EPYC, Intel Xeon).", "HSE06 single point, 4 runs (164 atoms): 750 to 1,124 s each on 16 vCPUs (AMD EPYC, Intel Xeon)."]}